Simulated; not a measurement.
{"series": "Core levels after adsorption of AcOH on the metals, nitrides and oxides that meet in selective deposition", "what_changes": "the surface", "about": "These values are gathered from the members' own records, and the series may have further members that aren't given here. A pair of members is compared in the methods that have both. The methods disagree on it if two put it in opposite orders, each by more than any stated margin, and it's otherwise too close to tell if one is within that margin. Signs are counted likewise. A percentage is null where the mean size is within the margin. Agreement between methods doesn't show that they're right.", "quantities": [{"quantity": "O 1s binding energy from the Fermi level, in eV", "methods_and_checks": ["Plane-wave PAW DFT in VASP 6.6.1, as the difference of total energies with and without a core hole, corrected on a surface for the hole's periodic images. Each functional takes the same structure, which r²SCAN+rVV10 in our DFT code relaxed, mostly from a learned potential's proposal. Each element's binding energies are tied to one measured line, so the functionals' agreement on their size shows little, and it's their changes between members that test them. The runs have a frozen core, and on our test molecules r²SCAN's 2p shifts of Al, Si, P and S were on average 6 to 7% larger than all-electron PySCF's, by up to 0.6 eV, and some metals' were off by as large a share or more. A small shift whose initial- and final-state parts nearly cancel can be off by a larger one. A member with unlike atoms of an element gives the sort that its note names. Unless the quantity names an element, that atom can be of another element from one member to the next, as the one that binds comes first. Outside metals each face has its own zero, its vacuum level, so a change of binding energy between faces includes that of their potentials, and spectra wouldn't show it as it stands. Members can differ in their site and coverage, and their own records have the known errors."], "members": [{"member": "bare Cu(111)", "note": "1s of O in AcOH, bonded to C, and to Cu of the surface", "r²SCAN": 532.2, "RPBE": 532.08, "PBEsol": 532.16}, {"member": "bare Co(0001)", "note": "1s of O in AcOH, bonded to C, and to 2 Co of the surface", "r²SCAN": 532.66, "RPBE": 532.62, "PBEsol": 532.8}, {"member": "bare Ru(0001)", "note": "1s of O in AcOH, bonded to C, and to Ru of the surface", "r²SCAN": 532.27, "RPBE": 532.15, "PBEsol": 532.24}, {"member": "Ru(0001), with a quarter layer of O in hcp hollows (2×2)", "note": "1s of O in AcOH, bonded to C, and to Ru of the surface", "r²SCAN": 532.13, "RPBE": 532.03, "PBEsol": 532.14}, {"member": "bare Mo(110)", "note": "1s of O in AcOH, bonded to C, and to 3 Mo of the surface", "r²SCAN": 531.77, "RPBE": 531.8, "PBEsol": 532.0}, {"member": "Mo(110), with half a layer of O in threefold hollows (2×1)", "note": "1s of O in AcOH, bonded to C, and to 2 Mo of the surface", "r²SCAN": 532.94, "RPBE": 532.81, "PBEsol": 532.96}, {"member": "bare W(110)", "note": "1s of O in AcOH, bonded to C, and to 2 W of the surface; its sort is unchecked against measurements", "r²SCAN": 531.56, "RPBE": 531.61, "PBEsol": 531.8}, {"member": "bare TiN(100)", "note": "1s of O in AcOH, bonded to C, and to Ti of the surface; its sort is unchecked against measurements", "r²SCAN": 532.73, "RPBE": 532.52, "PBEsol": 532.65}], "agreement": {"margin": 0.1, "all methods": {"on_each_member's_sign": {"agree": 8, "disagree": 0}, "on_each_pair's_order": {"agree": 24, "disagree": 0, "too_close_to_tell": 4}}, "RPBE against r²SCAN": {"on_each_member's_sign": {"agree": 8, "disagree": 0}, "on_each_pair's_order": {"agree": 25, "disagree": 0, "too_close_to_tell": 3}, "mean_difference": -0.08, "mean_absolute_difference_as_percent_of_the_mean_size": 0.0, "mean_absolute_difference_in_changes_between_members_as_percent_of_their_mean_size": 17.9}, "PBEsol against r²SCAN": {"on_each_member's_sign": {"agree": 8, "disagree": 0}, "on_each_pair's_order": {"agree": 24, "disagree": 0, "too_close_to_tell": 4}, "mean_difference": 0.0612, "mean_absolute_difference_as_percent_of_the_mean_size": 0.0, "mean_absolute_difference_in_changes_between_members_as_percent_of_their_mean_size": 25.5}}}, {"quantity": "shift from free AcOH's O bonded to C, in eV", "methods_and_checks": ["Plane-wave PAW DFT in VASP 6.6.1, as the difference of total energies with and without a core hole, corrected on a surface for the hole's periodic images. Each functional takes the same structure, which r²SCAN+rVV10 in our DFT code relaxed, mostly from a learned potential's proposal. Each element's binding energies are tied to one measured line, so the functionals' agreement on their size shows little, and it's their changes between members that test them. The runs have a frozen core, and on our test molecules r²SCAN's 2p shifts of Al, Si, P and S were on average 6 to 7% larger than all-electron PySCF's, by up to 0.6 eV, and some metals' were off by as large a share or more. A small shift whose initial- and final-state parts nearly cancel can be off by a larger one. A member with unlike atoms of an element gives the sort that its note names. Unless the quantity names an element, that atom can be of another element from one member to the next, as the one that binds comes first. Outside metals each face has its own zero, its vacuum level, so a change of binding energy between faces includes that of their potentials, and spectra wouldn't show it as it stands. Members can differ in their site and coverage, and their own records have the known errors."], "members": [{"member": "bare Cu(111)", "note": "1s of O in AcOH, bonded to C, and to Cu of the surface; counted from free AcOH's O bonded to C", "r²SCAN": -1.13, "RPBE": -1.41, "PBEsol": -1.17}, {"member": "bare Co(0001)", "note": "1s of O in AcOH, bonded to C, and to 2 Co of the surface; counted from free AcOH's O bonded to C", "r²SCAN": -0.51, "RPBE": -0.69, "PBEsol": -0.36}, {"member": "bare Ru(0001)", "note": "1s of O in AcOH, bonded to C, and to Ru of the surface; counted from free AcOH's O bonded to C", "r²SCAN": -0.87, "RPBE": -1.07, "PBEsol": -0.84}, {"member": "Ru(0001), with a quarter layer of O in hcp hollows (2×2)", "note": "1s of O in AcOH, bonded to C, and to Ru of the surface; counted from free AcOH's O bonded to C", "r²SCAN": -0.85, "RPBE": -1.05, "PBEsol": -0.82}, {"member": "bare Mo(110)", "note": "1s of O in AcOH, bonded to C, and to 3 Mo of the surface; counted from free AcOH's O bonded to C", "RPBE": -1.85, "PBEsol": -1.52}, {"member": "Mo(110), with half a layer of O in threefold hollows (2×1)", "note": "1s of O in AcOH, bonded to C, and to 2 Mo of the surface; counted from free AcOH's O bonded to C", "r²SCAN": -0.16, "RPBE": -0.38, "PBEsol": -0.14}, {"member": "bare W(110)", "note": "1s of O in AcOH, bonded to C, and to 2 W of the surface; counted from free AcOH's O bonded to C; its sort is unchecked against measurements", "RPBE": -1.8, "PBEsol": -1.55}, {"member": "bare TiN(100)", "note": "1s of O in AcOH, bonded to C, and to Ti of the surface; counted from free AcOH's O bonded to C; its sort is unchecked against measurements", "r²SCAN": -2.75, "RPBE": -2.95, "PBEsol": -2.7}, {"member": "β-Si₃N₄(0001) with 6.0 NH₂ and 6.0 NH per nm²", "note": "1s of O in AcOH (which has no bond to the surface), bonded to C; counted from free AcOH's O bonded to C; its sort is unchecked against measurements", "r²SCAN": -2.35, "HSE06": -2.38, "PBEsol": -2.38}, {"member": "hydroxylated α-Al₂O₃(0001), with 15.3 bridging OH per nm²", "note": "1s of O in AcOH (which has no bond to the surface), bonded to C; counted from free AcOH's O bonded to C", "r²SCAN": -1.55, "HSE06": -1.59, "PBEsol": -1.57}, {"member": "hydroxylated monoclinic HfO₂(-111), with 2.3 terminal OH and 2.3 bridging OH per nm²", "note": "1s of O in AcOH, bonded to C, and to Hf of the surface; counted from free AcOH's O bonded to C; its sort is unchecked against measurements", "r²SCAN": -0.75, "HSE06": -0.78, "PBEsol": -0.8}, {"member": "amorphous SiO₂ with 4.1 OH per nm²", "note": "1s of O in AcOH (which has no bond to the surface), bonded to C; counted from free AcOH's O bonded to C; its sort is unchecked against measurements", "r²SCAN": 0.16, "HSE06": 0.14, "PBEsol": 0.12}, {"member": "α-cristobalite SiO₂(101) with 4.9 single silanols per nm²", "note": "1s of O in AcOH (which has no bond to the surface), bonded to C; counted from free AcOH's O bonded to C; its sort is unchecked against measurements", "r²SCAN": 0.11, "HSE06": 0.09, "PBEsol": 0.09}, {"member": "α-cristobalite SiO₂(101) with 2.4 OSiMe₃ and 2.4 OH per nm²", "note": "1s of O in AcOH (which has no bond to the surface), bonded to C; counted from free AcOH's O bonded to C; its sort is unchecked against measurements", "r²SCAN": -1.05, "HSE06": -1.09, "PBEsol": -1.11}]}, {"quantity": "C 1s binding energy from the Fermi level, in eV", "methods_and_checks": ["Plane-wave PAW DFT in VASP 6.6.1, as the difference of total energies with and without a core hole, corrected on a surface for the hole's periodic images. Each functional takes the same structure, which r²SCAN+rVV10 in our DFT code relaxed, mostly from a learned potential's proposal. Each element's binding energies are tied to one measured line, so the functionals' agreement on their size shows little, and it's their changes between members that test them. The runs have a frozen core, and on our test molecules r²SCAN's 2p shifts of Al, Si, P and S were on average 6 to 7% larger than all-electron PySCF's, by up to 0.6 eV, and some metals' were off by as large a share or more. A small shift whose initial- and final-state parts nearly cancel can be off by a larger one. A member with unlike atoms of an element gives the sort that its note names. Unless the quantity names an element, that atom can be of another element from one member to the next, as the one that binds comes first. Outside metals each face has its own zero, its vacuum level, so a change of binding energy between faces includes that of their potentials, and spectra wouldn't show it as it stands. Members can differ in their site and coverage, and their own records have the known errors."], "members": [{"member": "bare Cu(111)", "note": "1s of C in AcOH, bonded to 2 O and C", "r²SCAN": 287.87, "RPBE": 287.61, "PBEsol": 287.75}, {"member": "bare Co(0001)", "note": "1s of C in AcOH, bonded to 2 O and C", "r²SCAN": 287.45, "RPBE": 287.3, "PBEsol": 287.49}, {"member": "bare Ru(0001)", "note": "1s of C in AcOH, bonded to 2 O and C", "r²SCAN": 287.62, "RPBE": 287.38, "PBEsol": 287.51}, {"member": "Ru(0001), with a quarter layer of O in hcp hollows (2×2)", "note": "1s of C in AcOH, bonded to 2 O and C", "r²SCAN": 287.69, "RPBE": 287.45, "PBEsol": 287.58}, {"member": "bare Mo(110)", "note": "1s of C in AcOH, bonded to 2 O and C, and to Mo of the surface", "r²SCAN": 286.59, "RPBE": 286.56, "PBEsol": 286.71}, {"member": "Mo(110), with half a layer of O in threefold hollows (2×1)", "note": "1s of C in AcOH, bonded to 2 O and C", "r²SCAN": 287.67, "RPBE": 287.43, "PBEsol": 287.59}, {"member": "bare W(110)", "note": "1s of C in AcOH, bonded to 2 O and C, and to W of the surface; its sort is unchecked against measurements", "r²SCAN": 286.5, "RPBE": 286.49, "PBEsol": 286.65}, {"member": "bare TiN(100)", "note": "1s of C in AcOH, bonded to 2 O and C; its sort is unchecked against measurements", "r²SCAN": 287.74, "RPBE": 287.51, "PBEsol": 287.68}], "agreement": {"margin": 0.1, "all methods": {"on_each_member's_sign": {"agree": 8, "disagree": 0}, "on_each_pair's_order": {"agree": 18, "disagree": 0, "too_close_to_tell": 10}}, "RPBE against r²SCAN": {"on_each_member's_sign": {"agree": 8, "disagree": 0}, "on_each_pair's_order": {"agree": 20, "disagree": 0, "too_close_to_tell": 8}, "mean_difference": -0.175, "mean_absolute_difference_as_percent_of_the_mean_size": 0.1, "mean_absolute_difference_in_changes_between_members_as_percent_of_their_mean_size": 19.1}, "PBEsol against r²SCAN": {"on_each_member's_sign": {"agree": 8, "disagree": 0}, "on_each_pair's_order": {"agree": 18, "disagree": 0, "too_close_to_tell": 10}, "mean_difference": -0.0213, "mean_absolute_difference_as_percent_of_the_mean_size": 0.0, "mean_absolute_difference_in_changes_between_members_as_percent_of_their_mean_size": 21.8}}}, {"quantity": "shift from free AcOH's C bonded to 2 O and C, in eV", "methods_and_checks": ["Plane-wave PAW DFT in VASP 6.6.1, as the difference of total energies with and without a core hole, corrected on a surface for the hole's periodic images. Each functional takes the same structure, which r²SCAN+rVV10 in our DFT code relaxed, mostly from a learned potential's proposal. Each element's binding energies are tied to one measured line, so the functionals' agreement on their size shows little, and it's their changes between members that test them. The runs have a frozen core, and on our test molecules r²SCAN's 2p shifts of Al, Si, P and S were on average 6 to 7% larger than all-electron PySCF's, by up to 0.6 eV, and some metals' were off by as large a share or more. A small shift whose initial- and final-state parts nearly cancel can be off by a larger one. A member with unlike atoms of an element gives the sort that its note names. Unless the quantity names an element, that atom can be of another element from one member to the next, as the one that binds comes first. Outside metals each face has its own zero, its vacuum level, so a change of binding energy between faces includes that of their potentials, and spectra wouldn't show it as it stands. Members can differ in their site and coverage, and their own records have the known errors."], "members": [{"member": "bare Cu(111)", "note": "1s of C in AcOH, bonded to 2 O and C; counted from free AcOH's C bonded to 2 O and C", "r²SCAN": -2.54, "RPBE": -2.74, "PBEsol": -2.5}, {"member": "bare Co(0001)", "note": "1s of C in AcOH, bonded to 2 O and C; counted from free AcOH's C bonded to 2 O and C", "r²SCAN": -2.79, "RPBE": -2.88, "PBEsol": -2.57}, {"member": "bare Ru(0001)", "note": "1s of C in AcOH, bonded to 2 O and C; counted from free AcOH's C bonded to 2 O and C", "r²SCAN": -2.59, "RPBE": -2.72, "PBEsol": -2.49}, {"member": "Ru(0001), with a quarter layer of O in hcp hollows (2×2)", "note": "1s of C in AcOH, bonded to 2 O and C; counted from free AcOH's C bonded to 2 O and C", "r²SCAN": -2.36, "RPBE": -2.5, "PBEsol": -2.29}, {"member": "bare Mo(110)", "note": "1s of C in AcOH, bonded to 2 O and C, and to Mo of the surface; counted from free AcOH's C bonded to 2 O and C", "r²SCAN": -4.04, "RPBE": -3.97, "PBEsol": -3.72}, {"member": "Mo(110), with half a layer of O in threefold hollows (2×1)", "note": "1s of C in AcOH, bonded to 2 O and C; counted from free AcOH's C bonded to 2 O and C", "r²SCAN": -2.5, "RPBE": -2.64, "PBEsol": -2.42}, {"member": "bare W(110)", "note": "1s of C in AcOH, bonded to 2 O and C, and to W of the surface; counted from free AcOH's C bonded to 2 O and C; its sort is unchecked against measurements", "r²SCAN": -3.85, "RPBE": -3.79, "PBEsol": -3.6}, {"member": "bare TiN(100)", "note": "1s of C in AcOH, bonded to 2 O and C; counted from free AcOH's C bonded to 2 O and C; its sort is unchecked against measurements", "r²SCAN": -4.81, "RPBE": -4.83, "PBEsol": -4.58}, {"member": "β-Si₃N₄(0001) with 6.0 NH₂ and 6.0 NH per nm²", "note": "1s of C in AcOH (which has no bond to the surface), bonded to 2 O and C; counted from free AcOH's C bonded to 2 O and C; its own record has a doubt; its sort is unchecked against measurements. Its energy was slow to settle, probably as electrons drifted into a level that the hole pulls down, so every functional's value may include some or all of that transfer. Its values, but for PBEsol's, are from a second start, which stops sooner, with less transfer of electrons, and where a transfer is real the first may be the better.", "HSE06": -2.35, "PBEsol": -2.4}, {"member": "hydroxylated α-Al₂O₃(0001), with 15.3 bridging OH per nm²", "note": "1s of C in AcOH (which has no bond to the surface), bonded to 2 O and C; counted from free AcOH's C bonded to 2 O and C; its own record has a doubt. Its energy was slow to settle, probably as electrons drifted into a level that the hole pulls down, so every functional's value may include some or all of that transfer. Its values, but for PBEsol's, are from a second start, which stops sooner, with less transfer of electrons, and where a transfer is real the first may be the better.", "HSE06": -1.6, "PBEsol": -1.69}, {"member": "hydroxylated monoclinic HfO₂(-111), with 2.3 terminal OH and 2.3 bridging OH per nm²", "note": "1s of C in AcOH, bonded to 2 O and C; counted from free AcOH's C bonded to 2 O and C; its own record has a doubt; its sort is unchecked against measurements. Its energy was slow to settle, probably as electrons drifted into a level that the hole pulls down, so every functional's value may include some or all of that transfer.", "HSE06": -0.82, "PBEsol": -1.03}, {"member": "amorphous SiO₂ with 4.1 OH per nm²", "note": "1s of C in AcOH (which has no bond to the surface), bonded to 2 O and C; counted from free AcOH's C bonded to 2 O and C; its sort is unchecked against measurements", "HSE06": 0.09, "PBEsol": -0.01}, {"member": "α-cristobalite SiO₂(101) with 4.9 single silanols per nm²", "note": "1s of C in AcOH (which has no bond to the surface), bonded to 2 O and C; counted from free AcOH's C bonded to 2 O and C; its own record has a doubt; its sort is unchecked against measurements. Its energy was slow to settle, probably as electrons drifted into a level that the hole pulls down, so every functional's value may include some or all of that transfer.", "HSE06": 0.11, "PBEsol": 0.01}, {"member": "α-cristobalite SiO₂(101) with 2.4 OSiMe₃ and 2.4 OH per nm²", "note": "1s of C in AcOH (which has no bond to the surface), bonded to 2 O and C; counted from free AcOH's C bonded to 2 O and C; its own record has a doubt; its sort is unchecked against measurements. Its energy was slow to settle, probably as electrons drifted into a level that the hole pulls down, so every functional's value may include some or all of that transfer.", "HSE06": -1.01, "PBEsol": -1.1}]}, {"quantity": "shift from free AcOH's O bonded to H and C, in eV", "methods_and_checks": ["Plane-wave PAW DFT in VASP 6.6.1, as the difference of total energies with and without a core hole, corrected on a surface for the hole's periodic images. Each functional takes the same structure, which r²SCAN+rVV10 in our DFT code relaxed, mostly from a learned potential's proposal. Each element's binding energies are tied to one measured line, so the functionals' agreement on their size shows little, and it's their changes between members that test them. The runs have a frozen core, and on our test molecules r²SCAN's 2p shifts of Al, Si, P and S were on average 6 to 7% larger than all-electron PySCF's, by up to 0.6 eV, and some metals' were off by as large a share or more. A small shift whose initial- and final-state parts nearly cancel can be off by a larger one. A member with unlike atoms of an element gives the sort that its note names. Unless the quantity names an element, that atom can be of another element from one member to the next, as the one that binds comes first. Outside metals each face has its own zero, its vacuum level, so a change of binding energy between faces includes that of their potentials, and spectra wouldn't show it as it stands. Members can differ in their site and coverage, and their own records have the known errors."], "members": [{"member": "bare Cu(111)", "note": "1s of O in AcOH, bonded to H and C; counted from free AcOH's O bonded to H and C", "r²SCAN": -1.76, "RPBE": -1.96, "PBEsol": -1.79}, {"member": "bare Co(0001)", "note": "1s of O in AcOH, bonded to H and C; counted from free AcOH's O bonded to H and C", "r²SCAN": -1.44, "RPBE": -1.64, "PBEsol": -1.42}, {"member": "bare Ru(0001)", "note": "1s of O in AcOH, bonded to H and C; counted from free AcOH's O bonded to H and C", "r²SCAN": -1.91, "RPBE": -2.06, "PBEsol": -1.9}, {"member": "Ru(0001), with a quarter layer of O in hcp hollows (2×2)", "note": "1s of O in AcOH, bonded to H and C; counted from free AcOH's O bonded to H and C", "r²SCAN": -1.64, "PBEsol": -1.64}, {"member": "bare Mo(110)", "note": "1s of O in AcOH, bonded to H and C, and to Mo of the surface; counted from free AcOH's O bonded to H and C", "r²SCAN": -1.97, "RPBE": -2.07, "PBEsol": -1.82}, {"member": "Mo(110), with half a layer of O in threefold hollows (2×1)", "note": "1s of O in AcOH, bonded to H and C; counted from free AcOH's O bonded to H and C", "r²SCAN": -1.57, "RPBE": -1.75, "PBEsol": -1.6}, {"member": "bare W(110)", "note": "1s of O in AcOH, bonded to H and C, and to W of the surface; counted from free AcOH's O bonded to H and C; its sort is unchecked against measurements", "r²SCAN": -1.88, "RPBE": -1.99, "PBEsol": -1.79}, {"member": "bare TiN(100)", "note": "1s of O in AcOH, bonded to H and C; counted from free AcOH's O bonded to H and C; its own record has a doubt; its sort is unchecked against measurements. With a hole in every cell the work function is under 2 eV, so the species probably draws too many electrons.", "r²SCAN": -3.65, "RPBE": -3.79, "PBEsol": -3.61}, {"member": "β-Si₃N₄(0001) with 6.0 NH₂ and 6.0 NH per nm²", "note": "1s of O in AcOH (which has no bond to the surface), bonded to H and C; counted from free AcOH's O bonded to H and C; its sort is unchecked against measurements", "r²SCAN": -3.36, "HSE06": -3.4, "PBEsol": -3.38}, {"member": "hydroxylated α-Al₂O₃(0001), with 15.3 bridging OH per nm²", "note": "1s of O in AcOH (which has no bond to the surface), bonded to H and C; counted from free AcOH's O bonded to H and C", "r²SCAN": -2.55, "HSE06": -2.58, "PBEsol": -2.58}, {"member": "hydroxylated monoclinic HfO₂(-111), with 2.3 terminal OH and 2.3 bridging OH per nm²", "note": "1s of O in AcOH, bonded to H and C; counted from free AcOH's O bonded to H and C; its sort is unchecked against measurements", "r²SCAN": -1.88, "HSE06": -1.89, "PBEsol": -1.92}, {"member": "amorphous SiO₂ with 4.1 OH per nm²", "note": "1s of O in AcOH (which has no bond to the surface), bonded to H and C; counted from free AcOH's O bonded to H and C; its sort is unchecked against measurements", "r²SCAN": -0.45, "HSE06": -0.44, "PBEsol": -0.52}, {"member": "α-cristobalite SiO₂(101) with 4.9 single silanols per nm²", "note": "1s of O in AcOH (which has no bond to the surface), bonded to H and C; counted from free AcOH's O bonded to H and C; its sort is unchecked against measurements", "r²SCAN": -0.46, "HSE06": -0.45, "PBEsol": -0.5}, {"member": "α-cristobalite SiO₂(101) with 2.4 OSiMe₃ and 2.4 OH per nm²", "note": "1s of O in AcOH (which has no bond to the surface), bonded to H and C; counted from free AcOH's O bonded to H and C; its sort is unchecked against measurements", "r²SCAN": -1.56, "HSE06": -1.56}]}, {"quantity": "shift from free AcOH's C bonded to 3 H and C, in eV", "methods_and_checks": ["Plane-wave PAW DFT in VASP 6.6.1, as the difference of total energies with and without a core hole, corrected on a surface for the hole's periodic images. Each functional takes the same structure, which r²SCAN+rVV10 in our DFT code relaxed, mostly from a learned potential's proposal. Each element's binding energies are tied to one measured line, so the functionals' agreement on their size shows little, and it's their changes between members that test them. The runs have a frozen core, and on our test molecules r²SCAN's 2p shifts of Al, Si, P and S were on average 6 to 7% larger than all-electron PySCF's, by up to 0.6 eV, and some metals' were off by as large a share or more. A small shift whose initial- and final-state parts nearly cancel can be off by a larger one. A member with unlike atoms of an element gives the sort that its note names. Unless the quantity names an element, that atom can be of another element from one member to the next, as the one that binds comes first. Outside metals each face has its own zero, its vacuum level, so a change of binding energy between faces includes that of their potentials, and spectra wouldn't show it as it stands. Members can differ in their site and coverage, and their own records have the known errors."], "members": [{"member": "bare Cu(111)", "note": "1s of C in AcOH, bonded to 3 H and C; counted from free AcOH's C bonded to 3 H and C; its own record has a doubt. With a hole in every cell the work function is under 2 eV, so the species probably draws too many electrons.", "r²SCAN": -0.46, "RPBE": -0.69, "PBEsol": -0.53}, {"member": "bare Co(0001)", "note": "1s of C in AcOH, bonded to 3 H and C; counted from free AcOH's C bonded to 3 H and C; its own record has a doubt. With a hole in every cell the work function is under 2 eV, so the species probably draws too many electrons.", "r²SCAN": -0.51, "RPBE": -0.7, "PBEsol": -0.55}, {"member": "bare Ru(0001)", "note": "1s of C in AcOH, bonded to 3 H and C; counted from free AcOH's C bonded to 3 H and C; its own record has a doubt. With a hole in every cell the work function is under 2 eV, so the species probably draws too many electrons.", "r²SCAN": -0.61, "RPBE": -0.72, "PBEsol": -0.64}, {"member": "Ru(0001), with a quarter layer of O in hcp hollows (2×2)", "note": "1s of C in AcOH, bonded to 3 H and C; counted from free AcOH's C bonded to 3 H and C; its own record has a doubt. With a hole in every cell the work function is under 2 eV, so the species probably draws too many electrons.", "r²SCAN": -0.67, "RPBE": -0.7, "PBEsol": -0.66}, {"member": "bare Mo(110)", "note": "1s of C in AcOH, bonded to 3 H and C; counted from free AcOH's C bonded to 3 H and C", "r²SCAN": -1.84, "RPBE": -1.91, "PBEsol": -1.75}, {"member": "Mo(110), with half a layer of O in threefold hollows (2×1)", "note": "1s of C in AcOH, bonded to 3 H and C; counted from free AcOH's C bonded to 3 H and C", "r²SCAN": -0.58, "RPBE": -0.72, "PBEsol": -0.64}, {"member": "bare W(110)", "note": "1s of C in AcOH, bonded to 3 H and C; counted from free AcOH's C bonded to 3 H and C; its sort is unchecked against measurements", "r²SCAN": -1.84, "RPBE": -1.93, "PBEsol": -1.81}, {"member": "bare TiN(100)", "note": "1s of C in AcOH, bonded to 3 H and C; counted from free AcOH's C bonded to 3 H and C; its own record has a doubt; its sort is unchecked against measurements. With a hole in every cell the work function is under 2 eV, so the species probably draws too many electrons.", "r²SCAN": -1.89, "RPBE": -2.16, "PBEsol": -1.89}, {"member": "β-Si₃N₄(0001) with 6.0 NH₂ and 6.0 NH per nm²", "note": "1s of C in AcOH (which has no bond to the surface), bonded to 3 H and C; counted from free AcOH's C bonded to 3 H and C; its sort is unchecked against measurements", "r²SCAN": -1.9, "HSE06": -1.89, "PBEsol": -1.93}, {"member": "hydroxylated α-Al₂O₃(0001), with 15.3 bridging OH per nm²", "note": "1s of C in AcOH (which has no bond to the surface), bonded to 3 H and C; counted from free AcOH's C bonded to 3 H and C", "r²SCAN": -1.17, "HSE06": -1.16, "PBEsol": -1.2}, {"member": "hydroxylated monoclinic HfO₂(-111), with 2.3 terminal OH and 2.3 bridging OH per nm²", "note": "1s of C in AcOH, bonded to 3 H and C; counted from free AcOH's C bonded to 3 H and C; its sort is unchecked against measurements", "r²SCAN": -0.8, "HSE06": -0.78, "PBEsol": -0.86}, {"member": "amorphous SiO₂ with 4.1 OH per nm²", "note": "1s of C in AcOH (which has no bond to the surface), bonded to 3 H and C; counted from free AcOH's C bonded to 3 H and C; its sort is unchecked against measurements", "r²SCAN": -0.42, "HSE06": -0.42, "PBEsol": -0.48}, {"member": "α-cristobalite SiO₂(101) with 4.9 single silanols per nm²", "note": "1s of C in AcOH (which has no bond to the surface), bonded to 3 H and C; counted from free AcOH's C bonded to 3 H and C; its sort is unchecked against measurements", "r²SCAN": -0.12, "HSE06": -0.11, "PBEsol": -0.16}, {"member": "α-cristobalite SiO₂(101) with 2.4 OSiMe₃ and 2.4 OH per nm²", "note": "1s of C in AcOH (which has no bond to the surface), bonded to 3 H and C; counted from free AcOH's C bonded to 3 H and C; its sort is unchecked against measurements", "r²SCAN": -0.99, "HSE06": -0.97}]}, {"quantity": "shift from the substrate's own line, of a surface atom that the species has changed, in eV", "methods_and_checks": ["Plane-wave PAW DFT in VASP 6.6.1, as the difference of total energies with and without a core hole, corrected on a surface for the hole's periodic images. Each functional takes the same structure, which r²SCAN+rVV10 in our DFT code relaxed, mostly from a learned potential's proposal. Each element's binding energies are tied to one measured line, so the functionals' agreement on their size shows little, and it's their changes between members that test them. The runs have a frozen core, and on our test molecules r²SCAN's 2p shifts of Al, Si, P and S were on average 6 to 7% larger than all-electron PySCF's, by up to 0.6 eV, and some metals' were off by as large a share or more. A small shift whose initial- and final-state parts nearly cancel can be off by a larger one. A member with unlike atoms of an element gives the sort that its note names. Unless the quantity names an element, that atom can be of another element from one member to the next, as the one that binds comes first. Outside metals each face has its own zero, its vacuum level, so a change of binding energy between faces includes that of their potentials, and spectra wouldn't show it as it stands. Members can differ in their site and coverage, and their own records have the known errors."], "members": [{"member": "bare Cu(111)", "note": "2p3/2 of surface Cu bonded to 9 Cu, and to O of the species", "r²SCAN": -0.35, "RPBE": -0.35, "PBEsol": -0.35}, {"member": "bare Co(0001)", "note": "2p3/2 of surface Co bonded to 9 Co, and to O of the species; its own record has a doubt", "r²SCAN": -0.16, "RPBE": -0.24, "PBEsol": -0.24}, {"member": "bare Ru(0001)", "note": "3d5/2 of surface Ru bonded to 9 Ru, and to O of the species", "r²SCAN": -0.13, "RPBE": -0.13, "PBEsol": -0.1}, {"member": "Ru(0001), with a quarter layer of O in hcp hollows (2×2)", "note": "3d5/2 of surface Ru bonded to 9 Ru, and to O of the species", "r²SCAN": -0.25, "RPBE": -0.23, "PBEsol": -0.2}, {"member": "bare Mo(110)", "note": "3d5/2 of surface Mo bonded to 10 Mo, and to O of the species", "r²SCAN": -0.04, "RPBE": -0.06, "PBEsol": -0.05}, {"member": "Mo(110), with half a layer of O in threefold hollows (2×1)", "note": "3d5/2 of surface Mo bonded to O and 10 Mo, and to O of the species", "r²SCAN": 0.3, "RPBE": 0.25, "PBEsol": 0.26}, {"member": "bare W(110)", "note": "4f7/2 of surface W bonded to 10 W, and to O of the species; its sort is unchecked against measurements", "r²SCAN": 0.0, "RPBE": 0.0, "PBEsol": 0.01}, {"member": "bare TiN(100)", "note": "2p3/2 of surface Ti bonded to 5 N, and to O of the species; its sort is unchecked against measurements", "r²SCAN": 0.19, "RPBE": 0.15, "PBEsol": 0.16}, {"member": "hydroxylated monoclinic HfO₂(-111), with 2.3 terminal OH and 2.3 bridging OH per nm²", "note": "4f7/2 of surface Hf bonded to 6 O, and to O of the species; its sort is unchecked against measurements", "r²SCAN": 0.2, "HSE06": 0.22, "PBEsol": 0.19}], "agreement": {"margin": 0.1, "all methods": {"on_each_member's_sign": {"agree": 6, "disagree": 0, "too_close_to_tell": 3}, "on_each_pair's_order": {"agree": 27, "disagree": 0, "too_close_to_tell": 9}}, "PBEsol against r²SCAN": {"on_each_member's_sign": {"agree": 6, "disagree": 0, "too_close_to_tell": 3}, "on_each_pair's_order": {"agree": 27, "disagree": 0, "too_close_to_tell": 9}, "mean_difference": -0.00889, "mean_absolute_difference_as_percent_of_the_mean_size": 16.0, "mean_absolute_difference_in_changes_between_members_as_percent_of_their_mean_size": 17.2}, "RPBE against r²SCAN": {"on_each_member's_sign": {"agree": 6, "disagree": 0, "too_close_to_tell": 2}, "on_each_pair's_order": {"agree": 21, "disagree": 0, "too_close_to_tell": 7}, "mean_difference": -0.0212, "mean_absolute_difference_as_percent_of_the_mean_size": 14.8, "mean_absolute_difference_in_changes_between_members_as_percent_of_their_mean_size": 14.9}}}, {"quantity": "O 1s binding energy from the clean face's vacuum level, in eV", "methods_and_checks": ["Plane-wave PAW DFT in VASP 6.6.1, as the difference of total energies with and without a core hole, corrected on a surface for the hole's periodic images. Each functional takes the same structure, which r²SCAN+rVV10 in our DFT code relaxed, mostly from a learned potential's proposal. Each element's binding energies are tied to one measured line, so the functionals' agreement on their size shows little, and it's their changes between members that test them. The runs have a frozen core, and on our test molecules r²SCAN's 2p shifts of Al, Si, P and S were on average 6 to 7% larger than all-electron PySCF's, by up to 0.6 eV, and some metals' were off by as large a share or more. A small shift whose initial- and final-state parts nearly cancel can be off by a larger one. A member with unlike atoms of an element gives the sort that its note names. Unless the quantity names an element, that atom can be of another element from one member to the next, as the one that binds comes first. Outside metals each face has its own zero, its vacuum level, so a change of binding energy between faces includes that of their potentials, and spectra wouldn't show it as it stands. Members can differ in their site and coverage, and their own records have the known errors."], "members": [{"member": "β-Si₃N₄(0001) with 6.0 NH₂ and 6.0 NH per nm²", "note": "1s of O in AcOH (which has no bond to the surface), bonded to H and C; its sort is unchecked against measurements", "r²SCAN": 536.78, "HSE06": 536.75, "PBEsol": 536.76}, {"member": "hydroxylated α-Al₂O₃(0001), with 15.3 bridging OH per nm²", "note": "1s of O in AcOH (which has no bond to the surface), bonded to H and C", "r²SCAN": 537.58, "HSE06": 537.56, "PBEsol": 537.56}, {"member": "hydroxylated monoclinic HfO₂(-111), with 2.3 terminal OH and 2.3 bridging OH per nm²", "note": "1s of O in AcOH, bonded to C, and to Hf of the surface; its sort is unchecked against measurements", "r²SCAN": 537.44, "HSE06": 537.42, "PBEsol": 537.46}, {"member": "amorphous SiO₂ with 4.1 OH per nm²", "note": "1s of O in AcOH (which has no bond to the surface), bonded to H and C; its sort is unchecked against measurements", "r²SCAN": 539.69, "HSE06": 539.7, "PBEsol": 539.62}, {"member": "α-cristobalite SiO₂(101) with 4.9 single silanols per nm²", "note": "1s of O in AcOH (which has no bond to the surface), bonded to C; its sort is unchecked against measurements", "r²SCAN": 538.3, "HSE06": 538.28, "PBEsol": 538.35}, {"member": "α-cristobalite SiO₂(101) with 2.4 OSiMe₃ and 2.4 OH per nm²", "note": "1s of O in AcOH (which has no bond to the surface), bonded to C; its sort is unchecked against measurements", "r²SCAN": 537.14, "HSE06": 537.11, "PBEsol": 537.15}]}, {"quantity": "C 1s binding energy from the clean face's vacuum level, in eV", "methods_and_checks": ["Plane-wave PAW DFT in VASP 6.6.1, as the difference of total energies with and without a core hole, corrected on a surface for the hole's periodic images. Each functional takes the same structure, which r²SCAN+rVV10 in our DFT code relaxed, mostly from a learned potential's proposal. Each element's binding energies are tied to one measured line, so the functionals' agreement on their size shows little, and it's their changes between members that test them. The runs have a frozen core, and on our test molecules r²SCAN's 2p shifts of Al, Si, P and S were on average 6 to 7% larger than all-electron PySCF's, by up to 0.6 eV, and some metals' were off by as large a share or more. A small shift whose initial- and final-state parts nearly cancel can be off by a larger one. A member with unlike atoms of an element gives the sort that its note names. Unless the quantity names an element, that atom can be of another element from one member to the next, as the one that binds comes first. Outside metals each face has its own zero, its vacuum level, so a change of binding energy between faces includes that of their potentials, and spectra wouldn't show it as it stands. Members can differ in their site and coverage, and their own records have the known errors."], "members": [{"member": "β-Si₃N₄(0001) with 6.0 NH₂ and 6.0 NH per nm²", "note": "1s of C in AcOH (which has no bond to the surface), bonded to 2 O and C; its own record has a doubt; its sort is unchecked against measurements. Its energy was slow to settle, probably as electrons drifted into a level that the hole pulls down, so every functional's value may include some or all of that transfer. Its values, but for PBEsol's, are from a second start, which stops sooner, with less transfer of electrons, and where a transfer is real the first may be the better.", "HSE06": 293.12, "PBEsol": 292.76}, {"member": "hydroxylated α-Al₂O₃(0001), with 15.3 bridging OH per nm²", "note": "1s of C in AcOH (which has no bond to the surface), bonded to 2 O and C; its own record has a doubt. Its energy was slow to settle, probably as electrons drifted into a level that the hole pulls down, so every functional's value may include some or all of that transfer. Its values, but for PBEsol's, are from a second start, which stops sooner, with less transfer of electrons, and where a transfer is real the first may be the better.", "HSE06": 293.88, "PBEsol": 293.48}, {"member": "hydroxylated monoclinic HfO₂(-111), with 2.3 terminal OH and 2.3 bridging OH per nm²", "note": "1s of C in AcOH, bonded to 2 O and C; its own record has a doubt; its sort is unchecked against measurements. Its energy was slow to settle, probably as electrons drifted into a level that the hole pulls down, so every functional's value may include some or all of that transfer.", "HSE06": 294.66, "PBEsol": 294.14}, {"member": "amorphous SiO₂ with 4.1 OH per nm²", "note": "1s of C in AcOH (which has no bond to the surface), bonded to 2 O and C; its sort is unchecked against measurements", "r²SCAN": 295.32, "HSE06": 295.57, "PBEsol": 295.16}, {"member": "α-cristobalite SiO₂(101) with 4.9 single silanols per nm²", "note": "1s of C in AcOH (which has no bond to the surface), bonded to 2 O and C; its own record has a doubt; its sort is unchecked against measurements. Its energy was slow to settle, probably as electrons drifted into a level that the hole pulls down, so every functional's value may include some or all of that transfer.", "HSE06": 295.58, "PBEsol": 295.18}, {"member": "α-cristobalite SiO₂(101) with 2.4 OSiMe₃ and 2.4 OH per nm²", "note": "1s of C in AcOH (which has no bond to the surface), bonded to 2 O and C; its own record has a doubt; its sort is unchecked against measurements. Its energy was slow to settle, probably as electrons drifted into a level that the hole pulls down, so every functional's value may include some or all of that transfer.", "HSE06": 294.47, "PBEsol": 294.06}]}]}